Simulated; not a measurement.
{"formula": "MgCdO2", "space_group": "Cm", "property": "point defect", "of": {"defect": "N on O's site", "site": ["O", "2a", 0.3088, 0, 0.4593]}, "method": {"name": "HSE06 supercell at one k-point, with the atoms held where r²SCAN left them after a search in PBEsol, and corrected for its size", "program": "VASP 6.6.1, with our DFT code for the band gap and the permittivities, and pydefect 0.10.1 for the correction"}, "notes": ["Each charge's spin was chosen at a k-point that splits degenerate levels, and in PBEsol unless another came close there, so a higher one may be the true one. Only the nearest neighbours are listed, so longer bonds may be left out.", "The remaining notes are on the crystal's structure and ground state.", "The gap of an oxide of Zn, Cd, In or tetravalent Sn in r²SCAN is often half the real one."], "caution": "Some of these results are doubtful; see the notes after them.", "structure": {"cell": {"a": 11.229, "b": 3.363, "c": 5.952, "beta": 99.67}, "sites": [["Mg", "2a", 0, 0, 0], ["Mg", "2a", 0.2581, 0, 0.7583], ["Cd", "2a", 0.5074, 0, 0.5137], ["Cd", "2a", 0.7488, 0, 0.2342], ["O", "2a", 0.0811, 0, 0.7308], ["O", "2a", 0.3088, 0, 0.4593], ["O", "2a", 0.549, 0, 0.1668], ["O", "2a", 0.8222, 0, 0.9148]], "relaxed_in": "r²SCAN", "starting_structure": "a calculated one from the Alexandria database"}, "values": {"host_band_gap_eV": 2.42, "stable_charges": [1, 0, -1], "transition_levels": [{"charges": "+1/0", "above_valence_band_eV": 0.73, "below_conduction_band_eV": 1.7}, {"charges": "0/-1", "above_valence_band_eV": 2.09, "below_conduction_band_eV": 0.33}]}, "ground_state": {"method": "r²SCAN", "program": "our DFT code", "energy_above_hull_meV_per_atom": 121, "magnetic_order": "none"}, "notes_on_the_results": {"notes": ["Charges from +1 to −1 were calculated, in a supercell of 72 atoms whose images lie 10.1 Å apart. There, at one mean-value k-point, away from Γ, VASP relaxed ten defect structures with PBEsol, and then, with r²SCAN, the best at each charge that the defect held. A relaxation stops, often at its first step in the second functional, once it is predicted to gain under 4 meV more in the first or 8 meV in the second, and that gain is counted. One that runs out of steps may have up to 50 meV left. The size correction (after Kumagai and Oba) uses a static permittivity of 7.3 to 8.1 by axis. Of three sites it is on the one that is lowest at a charge of −1, by 0.35 and 0.65 eV in PBEsol. Its other charges were started only there, and on another site its levels may differ. Of the four sites that O has, only three were calculated.", "VASP then ran HSE06 on three of the defect's structures and on the perfect cell, with the atoms held. Those are the states that were stable in r²SCAN or might become so, and the hybrid hasn't tested any other charge. The valence-band top is the perfect cell's highest level, moved by r²SCAN's step from its k-point to the true top, and the gap of 2.4 eV is HSE06's by our DFT code.", "As the Fermi level rises through the gap, the defect's charge goes from +1 to 0, then −1. (+1/0) lies 0.73 eV above the valence-band top and 1.70 eV below the conduction-band bottom. (0/−1) lies 2.09 eV above the valence-band top and 0.33 eV below the conduction-band bottom.", "Counting from the valence-band top, the study from r²SCAN's energies, in the same gap, has (+1/0) at 0.84 eV; (0/−1) at 2.11 eV.", "At a charge of −1, it has 1 Mg at 1.98 Å and 3 Cd at 2.13 Å, where O had 1 Mg at 1.96 Å and 3 Cd at 2.19 Å. At a charge of 0, with one unpaired electron and 70% of the atoms' spin on one N, it has 1 Mg at 2.03 Å and 3 Cd at 2.19 to 2.23 Å, where O had 1 Mg at 1.96 Å and 3 Cd at 2.19 Å. At a charge of +1, with two unpaired electrons and 68% of the atoms' spin on one N, it has 1 Mg at 2.13 Å and 3 Cd at 2.26 to 2.30 Å, where O had 1 Mg at 1.96 Å and 3 Cd at 2.19 Å.", "HSE06 often makes so wide a gap too narrow, by a few tenths of an eV or, in the widest, by over 2 eV, so levels may lie further from one edge or both than is given, and one just inside the true gap may be missed.", "The remaining notes are on the crystal's structure and ground state.", "Another structure of this formula, one from OQMD in space group R-3m, lies 62 meV per atom below the crystal."], "on_the_method": {"known_error": "Only two deep acceptors' levels were checked, which were 0.06 and 0.13 eV deeper than measured."}}, "run_times": {"this_property": ["Our DFT code, r²SCAN single point (8 atoms, 80 k-points): 5 s on 4 vCPUs (AMD EPYC).", "Our DFT code, HSE06 single point (8 atoms, 128 k-points): 41 s on 16 vCPUs (AMD EPYC).", "Our DFT code, r²SCAN single point with band energies (8 atoms, 225 k-points, bands at 4 k-points): 7 s on 4 vCPUs (AMD EPYC).", "Our DFT code, r²SCAN DFPT Γ-point phonons, permittivity and Born charges with their ground state (8 atoms, 216 k-points, further k-points of its own for the field's response): 83 s on 16 vCPUs (AMD EPYC).", "pydefect, finite-size charge corrections, 12 runs: 2 to 3 s each on 4 vCPUs (AMD EPYC), summing to 26 s.", "Its runs, timed or not, include those on the perfect crystal, and the semilocal search for the defect's structures."]}}